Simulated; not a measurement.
{"formula": "BaAgSeF", "space_group": "P4/nmm", "property": "core-level shift in X-ray photoemission", "of": {"line": "Se 3d", "reference": "2H-NbSe₂, in space group 194"}, "method": {"name": "r²SCAN without spin–orbit coupling, with a core electron taken out of one atom in a supercell of 64 atoms, and the valence electrons relaxed (ΔSCF). Our own script subtracts the reference crystal's result", "program": "VASP 6.6.1, with our DFT code and pydefect 0.10.1 for a charged supercell's images", "known_error": "Our only tests on halides were five lines of Cl, Br and I, whose shifts lay from 0.3 eV below rough measured ones to 1.7 above them, and in oxides with a gap most shifts were about 1 eV too high."}, "notes": ["The hole leaves the supercell charged. The screening part includes a correction of +0.36 eV for its periodic images, with the electrons' permittivity of 4.3 to 5.5 that our DFT code gives in r²SCAN.", "Counted from the valence band's top, as the known error's measurements of such crystals are too, a shift tells as much of that top as of the atom's charge. Counted from the Fermi level, as most spectra are, the line would lie higher by up to that top's real distance from the conduction band. The top is r²SCAN's, whose error differs between kinds of state, so a small shift between two crystals with unlike tops may be the functional's.", "A positive shift is a higher binding energy than the reference's. The initial-state part is from the level's depth in the ground state, and the screening part is positive where the hole is screened less well than in the reference. Satellites, vibrations and surfaces are left out.", "The level's depth is from the crystal's own cell, and the screening part from two runs of the supercell with the same settings, with the hole and without. There the hole's atom is a species of its own, and the others may have softer PAW files.", "The reference was calculated at its measured structure.", "The remaining notes are on the crystal's structure and ground state.", "r²SCAN puts Cu's and Ag's filled d levels too high, so such a compound's gap is typically 0.6 to 1.1 eV too narrow, and can close."], "structure": {"origin_choice": 2, "cell": {"a": 4.354, "c": 9.489}, "sites": [["Ag", "2a", 0.75, 0.25, 0], ["Ba", "2c", 0.25, 0.25, 0.3411], ["Se", "2c", 0.25, 0.25, 0.8185], ["F", "2b", 0.75, 0.25, 0.5]], "relaxed_in": "r²SCAN", "starting_structure": "a calculated one from the Materials Project"}, "values": {"binding_energy_from_the_valence_band_top_eV": 53.25, "binding_energy_shift_eV": 0.15, "initial_state_part_eV": -0.49, "screening_part_eV": 0.64, "counted_from": "the valence band's top", "reference_counted_from": "the Fermi level"}, "ground_state": {"method": "r²SCAN", "program": "our DFT code", "energy_above_hull_meV_per_atom": 0, "magnetic_order": "none"}, "run_times": {"this_property": ["Our DFT code, r²SCAN DFPT permittivity and Born charges with their ground state (8 atoms, 100 k-points, further k-points of its own for the field's response): 16 s on 16 vCPUs (AMD EPYC).", "pydefect, image-charge correction: 1 s on 4 vCPUs (Intel Xeon).", "Its runs, timed or not, include those on its reference."]}}